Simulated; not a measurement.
{"material": "amorphous SiO₂/largely crystalline HfO₂ with an oxide layer of 50% Dy and 50% Zr, at 3.6×10¹⁴ cations/cm²", "family": "thinner and thicker dipole layers between amorphous silica and largely crystalline hafnia", "design": {"dopant": "Dy", "codopant": "Zr", "share": 50, "cations": 4}, "added_cations_1e14_per_cm2": {"Dy": 1.81, "Zr": 1.81}, "method": "Learned potentials made this structure. NEP89 quenched the two films, and PET-MAD relaxed them, and then, with every mass set to 25 u, melted the middle of the stack at 5000 K, held it at 3200 K for 4.5 ps, cooled it to 1400 K in 9 ps and then to 100 K, and relaxed it. r²SCAN in our DFT code at 500 eV (PAW, Γ point, dipole correction) then relaxed it for up to 12 steps, towards 0.12 eV/Å. Atoms tagged 0 stayed where the potentials put them, and those tagged 2 moved as one body. The undoped stacks' and crystalline oxides' values were calculated beforehand in our DFT code, with the same PAW files. A threshold shift is the vacuum step of a blank, which is the same stack with a layer of HfO₂, less this stack's. The learned potential is poor for open 4f shells, so it melted Y in place of Dy, and only the DFT relaxation tells the two apart. There Dy is trivalent, with its 4f electrons held in the core, so their levels are left out of the gap. The blank's layer has as many cations as this one. What HSE06 adds to the blank is taken from a blank with eight. No cell was tested for whether bonds still join the silica to the hafnia.", "check_against_measurements": "At this dose the method failed its check. With La, Al and Y, mean shifts from the blank were 0.165 V off, where predicting no shift gives 0.166, though the three came out in the measured order. From the stack with no layer, which wasn't the check's zero, they were 0.05 V off. The measured values were interpolated or scaled from other doses, and the other elements and quantities are unchecked at this one. Measured with Dy alone, in other stacks: about −0.25 V from a 1 nm cap, of which an unknown share reached the interface (Van Elshocht et al., Journal of Vacuum Science and Technology B 27, 209, 2009). No measured shift was compared for Zr.", "limits": "There is no silicon channel, gate metal or fixed charge, and the layer was put at the interface by hand. The potentials have no explicit long-range electrostatics. PET-MAD's energies favour large dipoles more than r²SCAN's do, so it probably exaggerates differences between layers. The slab's free faces can set its gap. The melt's height is fixed by an assumed volume for each oxide, which the added thickness mostly repeats.", "note": "This is one small glass. Its step scatters from glass to glass by 0.6 to 1.2 V, depending on the layer, so only the mean of many is a prediction. A state's shares are as our DFT code divides it among the atoms, and another division would give other shares.", "caution": "Some of these results are doubtful; see the notes after them.", "zero_of_the_shifts": "The blank only adds HfO₂ to HfO₂, which should shift nothing, yet its vacuum step lies 0.21 ± 0.05 V from that of the stack with no layer, for an unknown cause. So the zero of these shifts is unsure by about that much, and those from the blank were mostly more negative than the measured ones. This layer's mean shift is negative from the blank and positive from the stack with no layer, so the calculation doesn't show which way it moves a threshold.", "threshold_shift_of_all_cells_V": {"mean": -0.064, "standard_error": 0.065, "cells": 128, "mean_from_the_stack_with_no_layer": 0.15}, "r2SCAN": {"vacuum_step_hafnia_less_silica_eV": -1.384, "slab_gap_eV": 4.345, "highest_filled_state_shares": {"Si": 0.0, "O": 0.95, "Hf": 0.05, "Zr": 0.0, "Dy": 0.0}, "lowest_empty_state_shares": {"Si": 0.0, "O": 0.41, "Hf": 0.57, "Zr": 0.0, "Dy": 0.01}, "threshold_shift_V": -0.555, "largest_force_left_eV_per_angstrom": 0.358, "dopants": {"Dy": {"effective_coordination_number": 4.6, "oxygen_bond_angstrom": 2.267, "share_of_its_oxygens_on_Si": 0.78, "share_of_its_oxygens_on_Hf": 0.44}, "Zr": {"effective_coordination_number": 6.52, "oxygen_bond_angstrom": 2.152, "share_of_its_oxygens_on_Si": 0.21, "share_of_its_oxygens_on_Hf": 0.79}}, "Si_O_Si_bridges": 43, "oxygens_on_one_Si": 10, "O_O_bonds": 0}, "structure_from_the_learned_potentials": {"cell_angstrom": [10.5, 10.5, 27.0], "elements": "Si O O Si O O O O O O O O O O Si O O O O Si O Si O Si O O O Si O O Si O Si Si O O O O O Si O O Si Si Si Si Si O O O O O O Si Si O O O Si Si Si Si O O O O O O Si Si O O O O O Hf O O Hf Hf O O O Hf Hf O Hf O Hf O O Hf O O O O O O O O O O Hf Hf O Hf O Hf Hf Hf O O Hf O O O O O O O O Hf O O O O O O Hf O O Hf O Hf Hf O Hf O Hf Hf Hf O O O O O O O Zr O Zr Dy Dy O O", "tags": "01100000110010110111111101010010011001101110101111100110110000110000011012222112121222122211122222122121112111112111221112112121122211112221212211111111111", "positions_angstrom": [[5.218, 5.362, 7.819], [0.546, 6.001, 11.775], [8.217, 3.791, 9.085], [4.324, 3.213, 5.93], [1.137, 1.319, 5.745], [6.629, 0.207, 5.948], [0.399, 10.289, 7.9], [4.559, 6.758, 7.26], [2.825, 4.567, 9.431], [2.295, 1.084, 12.447], [2.836, 3.386, 5.288], [2.194, 7.564, 6.476], [0.446, 7.939, 9.93], [7.838, 1.337, 8.065], [1.66, 3.502, 9.117], [9.087, 6.13, 9.955], [4.456, 1.588, 6.058], [9.12, 9.572, 9.554], [3.699, 6.276, 11.166], [9.624, 0.159, 10.669], [5.34, 5.378, 9.411], [4.436, 9.818, 9.314], [3.293, 0.113, 10.202], [5.76, 2.597, 11.706], [0.028, 6.51, 5.327], [8.669, 0.024, 11.962], [10.154, 7.907, 7.481], [10.058, 6.985, 10.964], [5.563, 3.87, 5.054], [4.366, 4.037, 7.352], [1.425, 2.471, 11.872], [4.326, 9.26, 6.107], [7.028, 4.199, 5.755], [9.374, 4.899, 8.934], [9.144, 7.716, 12.147], [3.38, 8.829, 8.472], [7.637, 2.713, 5.964], [5.532, 9.275, 10.36], [3.766, 2.558, 14.575], [1.472, 2.885, 6.024], [2.521, 6.39, 13.4], [4.959, 7.473, 13.075], [3.485, 7.314, 12.416], [0.607, 7.782, 6.157], [1.351, 5.285, 12.995], [0.201, 0.11, 6.278], [8.747, 7.427, 13.777], [4.597, 3.615, 11.146], [0.704, 10.32, 10.969], [5.302, 1.122, 12.28], [9.968, 7.76, 14.798], [1.792, 2.91, 7.616], [9.182, 0.542, 5.967], [4.084, 4.936, 10.352], [8.013, 2.23, 9.409], [9.522, 5.233, 7.377], [6.795, 2.202, 10.493], [1.679, 2.369, 10.279], [10.381, 8.952, 8.713], [7.81, 1.194, 6.463], [5.103, 0.162, 6.5], [3.623, 8.076, 7.046], [0.284, 4.275, 9.36], [9.377, 1.637, 10.06], [5.194, 0.178, 8.108], [0.514, 9.245, 5.443], [6.644, 5.122, 7.051], [0.252, 3.848, 5.551], [9.777, 5.136, 5.79], [2.286, 10.226, 11.388], [2.026, 3.896, 12.38], [8.309, 4.967, 5.068], [7.337, 1.973, 18.148], [5.542, 8.65, 20.122], [5.544, 5.931, 19.937], [2.046, 7.186, 21.519], [2.045, 5.932, 19.937], [8.951, 2.73, 14.95], [9.076, 6.082, 17.883], [5.54, 1.93, 21.51], [7.274, 9.923, 18.234], [3.791, 0.637, 21.875], [4.087, 9.995, 18.205], [7.292, 9.768, 20.408], [0.293, 4.523, 20.425], [2.04, 3.405, 20.128], [3.794, 9.232, 16.429], [7.289, 3.077, 21.945], [9.039, 1.93, 21.513], [9.042, 3.408, 20.132], [10.464, 2.244, 12.489], [3.658, 3.61, 16.289], [5.298, 5.042, 15.92], [7.292, 8.332, 21.941], [2.036, 0.682, 19.924], [9.046, 5.936, 19.943], [9.039, 0.683, 19.924], [2.044, 8.652, 20.121], [1.971, 10.152, 16.159], [0.29, 3.077, 21.946], [5.541, 0.679, 19.923], [7.216, 4.766, 18.183], [3.792, 4.52, 20.417], [2.16, 0.981, 14.659], [0.3, 4.82, 18.226], [5.644, 6.084, 17.638], [3.794, 8.334, 21.94], [1.909, 6.163, 17.828], [7.806, 3.266, 16.667], [0.233, 3.848, 15.965], [7.531, 7.262, 17.388], [3.831, 5.257, 18.162], [5.543, 7.184, 21.52], [2.745, 8.784, 12.058], [6.066, 2.49, 15.992], [1.667, 2.443, 15.898], [7.289, 0.636, 21.88], [3.796, 5.889, 21.892], [3.901, 10.377, 14.577], [8.932, 9.936, 16.221], [2.055, 4.89, 16.314], [3.793, 9.768, 20.404], [2.456, 7.756, 16.765], [8.972, 4.939, 16.292], [7.293, 5.889, 21.898], [7.492, 8.447, 14.235], [9.043, 8.655, 20.13], [0.107, 9.929, 18.202], [9.217, 1.201, 13.716], [5.543, 3.404, 20.126], [0.3, 5.889, 21.901], [2.039, 1.93, 21.512], [0.088, 7.315, 17.55], [5.533, 1.076, 17.888], [7.144, 8.931, 16.291], [0.274, 0.203, 14.393], [0.294, 9.77, 20.406], [0.288, 0.635, 21.881], [9.045, 7.187, 21.526], [9.036, 0.648, 17.901], [7.292, 4.522, 20.422], [7.262, 0.576, 13.976], [3.79, 3.078, 21.941], [0.297, 8.333, 21.939], [5.724, 10.402, 16.174], [7.991, 5.998, 13.79], [9.644, 2.446, 17.265], [5.277, 7.791, 16.558], [0.329, 8.967, 16.292], [0.454, 4.8, 14.219], [5.46, 1.342, 14.425], [6.583, 9.617, 12.232], [5.996, 5.492, 13.808], [6.25, 3.372, 13.059], [4.05, 2.379, 17.723]]}, "structure_after_r2SCAN": {"cell_angstrom": [10.5, 10.5, 27.0], "elements": "Si O O Si O O O O O O O O O O Si O O O O Si O Si O Si O O O Si O O Si O Si Si O O O O O Si O O Si Si Si Si Si O O O O O O Si Si O O O Si Si Si Si O O O O O O Si Si O O O O O Hf O O Hf Hf O O O Hf Hf O Hf O Hf O O Hf O O O O O O O O O O Hf Hf O Hf O Hf Hf Hf O O Hf O O O O O O O O Hf O O O O O O Hf O O Hf O Hf Hf O Hf O Hf Hf Hf O O O O O O O Zr O Zr Dy Dy O O", "tags": "01100000110010110111111101010010011001101110101111100110110000110000011012222112121222122211122222122121112111112111221112112121122211112221212211111111111", "positions_angstrom": [[5.218, 5.362, 7.819], [0.713, 6.041, 11.644], [8.272, 3.82, 9.092], [4.324, 3.213, 5.93], [1.137, 1.319, 5.745], [6.629, 0.207, 5.948], [0.399, 10.289, 7.9], [4.559, 6.758, 7.26], [2.838, 4.593, 9.397], [2.378, 1.182, 12.349], [2.836, 3.386, 5.288], [2.194, 7.564, 6.476], [0.557, 7.983, 9.872], [7.838, 1.337, 8.065], [1.66, 3.535, 9.101], [9.138, 6.202, 9.937], [4.456, 1.588, 6.058], [9.138, 9.558, 9.593], [3.735, 6.393, 11.033], [9.622, 0.163, 10.704], [5.374, 5.38, 9.4], [4.415, 9.836, 9.292], [3.284, 0.183, 10.132], [5.78, 2.699, 11.603], [0.028, 6.51, 5.327], [8.689, 0.039, 12.022], [10.154, 7.907, 7.481], [10.188, 7.028, 10.9], [5.563, 3.87, 5.054], [4.366, 4.037, 7.352], [1.398, 2.515, 11.857], [4.326, 9.26, 6.107], [7.028, 4.199, 5.755], [9.403, 4.946, 8.937], [9.364, 7.802, 12.087], [3.38, 8.829, 8.472], [7.637, 2.713, 5.964], [5.475, 9.261, 10.345], [3.91, 2.799, 14.473], [1.472, 2.885, 6.024], [2.688, 6.449, 13.29], [5.078, 7.649, 12.871], [3.566, 7.424, 12.287], [0.607, 7.782, 6.157], [1.485, 5.374, 12.898], [0.201, 0.11, 6.278], [8.947, 7.461, 13.686], [4.563, 3.685, 11.136], [0.709, 10.363, 10.986], [5.412, 1.233, 12.23], [10.079, 7.934, 14.745], [1.792, 2.91, 7.616], [9.182, 0.542, 5.967], [4.084, 4.993, 10.313], [8.025, 2.261, 9.38], [9.522, 5.233, 7.377], [6.739, 2.301, 10.36], [1.603, 2.406, 10.259], [10.381, 8.952, 8.713], [7.81, 1.194, 6.463], [5.103, 0.162, 6.5], [3.623, 8.076, 7.046], [0.325, 4.363, 9.349], [9.336, 1.639, 10.104], [5.194, 0.178, 8.108], [0.514, 9.245, 5.443], [6.644, 5.122, 7.051], [0.252, 3.848, 5.551], [9.777, 5.136, 5.79], [2.303, 10.312, 11.342], [2.056, 3.926, 12.341], [8.309, 4.967, 5.068], [7.542, 2.372, 17.855], [5.813, 9.094, 19.853], [5.814, 6.375, 19.668], [2.316, 7.63, 21.25], [2.316, 6.376, 19.668], [8.426, 2.622, 14.655], [9.292, 6.484, 17.578], [5.811, 2.374, 21.242], [7.549, 10.288, 17.947], [4.061, 1.081, 21.606], [4.295, 10.427, 18.032], [7.562, 10.212, 20.138], [0.564, 4.967, 20.156], [2.31, 3.849, 19.86], [4.002, 9.647, 16.259], [7.56, 3.522, 21.676], [9.31, 2.374, 21.244], [9.313, 3.853, 19.863], [10.526, 2.213, 12.629], [4.067, 3.979, 16.106], [5.683, 5.45, 15.686], [7.562, 8.776, 21.672], [2.306, 1.126, 19.655], [9.317, 6.381, 19.674], [9.31, 1.127, 19.655], [2.315, 9.096, 19.852], [2.222, 10.599, 16.149], [0.561, 3.521, 21.677], [5.811, 1.124, 19.654], [7.488, 5.228, 17.971], [4.063, 4.964, 20.148], [2.308, 1.249, 14.532], [0.601, 5.2, 17.954], [5.954, 6.539, 17.406], [4.065, 8.778, 21.671], [2.202, 6.57, 17.564], [7.968, 3.628, 16.336], [0.603, 4.255, 15.98], [7.818, 7.688, 17.003], [4.142, 5.704, 17.912], [5.814, 7.628, 21.251], [2.782, 8.871, 12.006], [6.022, 2.94, 15.917], [1.731, 2.72, 15.673], [7.56, 1.08, 21.611], [4.066, 6.333, 21.623], [4.086, 10.65, 14.397], [9.079, 10.437, 15.828], [2.429, 5.246, 16.099], [4.064, 10.213, 20.134], [2.626, 8.141, 16.401], [9.223, 5.221, 16.059], [7.564, 6.333, 21.628], [7.579, 8.348, 14.064], [9.314, 9.099, 19.86], [0.264, 10.292, 17.895], [9.234, 1.026, 13.816], [5.814, 3.848, 19.857], [0.571, 6.334, 21.632], [2.31, 2.374, 21.243], [0.377, 7.665, 17.387], [5.664, 1.574, 17.696], [7.295, 9.4, 15.934], [0.552, 0.173, 14.305], [0.565, 10.215, 20.136], [0.558, 1.08, 21.612], [9.316, 7.631, 21.257], [9.21, 1.033, 17.615], [7.563, 4.967, 20.154], [7.204, 0.287, 14.037], [4.061, 3.522, 21.672], [0.568, 8.777, 21.67], [5.828, 10.867, 16.071], [8.289, 5.97, 13.588], [9.816, 2.804, 16.862], [5.486, 8.234, 16.388], [0.629, 9.304, 16.08], [0.579, 5.035, 14.149], [5.658, 1.653, 14.298], [6.481, 9.563, 12.242], [6.25, 5.71, 13.563], [6.315, 3.494, 12.934], [4.135, 2.839, 17.645]]}, "notes_on_the_results": {"known_limit": "Where our DFT code holds a lanthanide's 4f shell in the core, it uses pslibrary's PAW files with an added f projector. That projector was set by agreement with VASP, so a repeat in VASP isn't wholly independent. "}, "run_times": ["melt and quench of 2 cells with the learned potential PET-MAD, 64 runs (155 atoms): 1,913 to 5,503 s each on 4 vCPUs (AMD EPYC, Intel Xeon).", "r²SCAN relaxation in our DFT code, 128 runs (155 atoms): 96 to 713 s each on 16 vCPUs (AMD EPYC, Intel Xeon).", "HSE06 single point in our DFT code, 4 runs (155 atoms): 552 to 812 s each on 16 vCPUs (AMD EPYC)."]}